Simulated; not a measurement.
{"formula": "Na4Sm3TmS8", "space_group": "R-3m", "property": "band gap", "method": {"name": "HSE06, without phonons or spin–orbit coupling", "program": "our DFT code", "known_error": "In our tests on six semiconductors with 4f electrons in the core, HSE06's gap was narrower than the measured one, mostly an edge of absorption, by 0.35 eV on average and by up to 0.6."}, "notes": ["Whether the gap is direct is left open, since the calculated cell is nearly 4 copies of a smaller one, whose bands it folds together.", "Real 4f levels can lie within the gap, and absorb light below it.", "The remaining notes are on the crystal's structure and ground state.", "Sm and Tm are calculated as trivalent, with their 4f electrons held in the core, so those moments and levels are left out. Their PAW files are pslibrary's, regenerated with an added f projector that was set by agreement with VASP.", "Sm's empty 4f level may really lie below the conduction band, and narrow the gap. Tm's empty 4f level may really lie below the conduction band, and narrow the gap."], "values": {"band_gap_eV": 3.09, "gap_type": null, "least_direct_gap_eV": null}, "structure": {"cell": {"a": 8.053, "c": 19.883}, "sites": [["Na", "3a", 0, 0, 0], ["Na", "9e", 0.5, 0, 0], ["Sm", "9d", 0.5, 0, 0.5], ["Tm", "3b", 0, 0, 0.5], ["S", "6c", 0, 0, 0.2446], ["S", "18h", 0.1627, 0.8373, 0.5766]], "relaxed_in": "r²SCAN", "starting_structure": "a calculated one from the Alexandria database"}, "ground_state": {"method": "r²SCAN", "program": "our DFT code", "energy_above_hull_meV_per_atom": 4, "band_gap_eV": 2.56, "magnetic_order_without_4f_moments": "none"}, "run_times": {"this_property": ["Our DFT code, HSE06 single point with band energies (16 atoms, 3×3×3 k-mesh, bands at 3 k-points): 49 s on 16 vCPUs (AMD EPYC)."]}}